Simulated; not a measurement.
{"material": "amorphous SiO₂/largely crystalline HfO₂ with an oxide layer of 75% Sn and 25% C", "family": "dipole layers between amorphous silica and largely crystalline hafnia", "design": {"dopant": "C", "codopant": "Sn", "share": 75}, "added_cations_1e14_per_cm2": {"C": 1.81, "Sn": 5.44}, "method": "Learned potentials made this structure. NEP89 quenched the two films, and PET-MAD relaxed them, and then, with every mass set to 25 u, melted the middle of the stack at 5000 K, held it at 3200 K for 4.5 ps, cooled it to 1400 K in 9 ps and then to 100 K, and relaxed it. r²SCAN at 500 eV (PAW, Γ point, dipole correction) then relaxed it for up to 12 steps, towards 0.12 eV/Å. Atoms tagged 0 stayed where the potentials put them, and those tagged 2 moved as one body. The undoped stacks' and crystalline oxides' values were calculated beforehand in the DFT code, with the same PAW files. A threshold shift is the vacuum step of a blank, which is the same stack with a layer of HfO₂, less this stack's. In trials with C alone, no chain of bonds joined the silica to the hafnia in 12 of 16 cells. The shift of such a cell is that of two separate faces with the oxide between them, and not of a bonded gate stack. About half of the carbon was free CO₂.", "check_against_measurements": "This method missed its check: for six elements, differences between mean shifts were 0.32 V off, where 0.25 was allowed and predicting no change gives 0.44. That supports a large change's direction, and not its size. The other quantities are unchecked. No measured shift was compared for C. No measured shift was compared for Sn.", "limits": "There is no silicon channel, gate metal or fixed charge, and the layer was put at the interface by hand. The potentials have no explicit long-range electrostatics. PET-MAD's energies favour large dipoles more than r²SCAN's do, so it probably exaggerates differences between layers. The slab's free faces can set its gap. The melt's height is fixed by an assumed volume for each oxide, which the added thickness mostly repeats.", "note": "This is one small glass. Its step scatters from glass to glass by 0.6 to 1.2 V, depending on the layer, so only the mean of many is a prediction. A state's shares are as the DFT code divides it among the atoms, and another division would give other shares.", "zero_of_the_shifts": "The blank only adds HfO₂ to HfO₂, which should shift nothing, yet its vacuum step lies 0.26 ± 0.05 V from that of the stack with no layer, for an unknown cause. So the zero of these shifts is unsure by about that much, and those from the blank were mostly more negative than the measured ones. This layer's mean shift is negative from the blank and positive from the stack with no layer, so the calculation doesn't show which way it moves a threshold.", "threshold_shift_of_all_cells_V": {"mean": -0.036, "standard_error": 0.083, "cells": 109, "mean_from_the_stack_with_no_layer": 0.243}, "r2SCAN": {"vacuum_step_hafnia_less_silica_eV": -0.542, "slab_gap_eV": 1.967, "highest_filled_state_shares": {"O": 0.96, "Si": 0.0, "Hf": 0.03, "C": 0.0, "Sn": 0.0}, "lowest_empty_state_shares": {"O": 0.56, "Si": 0.03, "Hf": 0.0, "C": 0.0, "Sn": 0.4}, "threshold_shift_V": -1.461, "largest_force_left_eV_per_angstrom": 0.115, "dopants": {"C": {"effective_coordination_number": 2.36, "oxygen_bond_angstrom": 1.216, "share_of_its_oxygens_on_Si": 0.2, "share_of_its_oxygens_on_Hf": 0.2}, "Sn": {"effective_coordination_number": 4.72, "oxygen_bond_angstrom": 2.011, "share_of_its_oxygens_on_Si": 0.27, "share_of_its_oxygens_on_Hf": 0.59}}, "Si_O_Si_bridges": 43, "oxygens_on_one_Si": 10, "O_O_bonds": 0}, "structure_from_the_learned_potentials": {"cell_angstrom": [10.5, 10.5, 30.0], "elements": "O O Si O Si Si Si O O O O Si O O O O O O O Si O Si O Si O Si Si O O Si O Si O O O O O Si O O Si O Si Si O O Si O O O O Si Si O O O Si O Si O O O O O O O O Si O Si Si O Hf O O Hf O Hf O O Hf O Hf O O O O O Hf Hf O O Hf O O O O Hf O O Hf O O O O O O O Hf Hf O O O O Hf O Hf O Hf Hf O O Hf Hf Hf O O Hf O O Hf O Hf O O O O Hf O Hf O O O O C O Sn O O Sn O O O O O O O Sn Sn Sn O O O Sn O O C O", "tags": "011100011011011010010101011011011011110001000101111110110001100010011101221111111222212112211211212112111122122121222221122211212222211122112121111111111111111111111111", "positions_angstrom": [[1.367, 3.552, 9.139], [7.399, 2.401, 13.076], [6.795, 5.013, 9.681], [5.274, 3.295, 11.989], [2.68, 0.043, 7.344], [1.785, 3.06, 7.643], [7.221, 2.867, 6.028], [3.936, 7.938, 10.776], [8.997, 10.241, 10.884], [1.906, 1.447, 7.576], [6.549, 9.519, 11.499], [10.298, 4.329, 12.954], [5.672, 4.278, 8.731], [0.807, 10.177, 11.987], [0.446, 3.698, 11.617], [3.459, 10.0, 8.69], [9.085, 0.206, 18.436], [0.466, 3.497, 6.718], [2.461, 7.602, 8.67], [0.523, 5.885, 15.359], [6.526, 1.433, 5.627], [0.412, 0.368, 13.43], [8.234, 2.994, 7.38], [7.438, 10.439, 10.535], [9.153, 5.465, 6.65], [4.524, 4.286, 13.059], [4.303, 10.149, 14.359], [6.089, 9.77, 6.861], [6.873, 1.438, 10.688], [6.52, 8.825, 12.941], [8.081, 5.749, 8.968], [0.062, 10.372, 10.539], [9.362, 0.746, 13.487], [5.876, 3.805, 6.241], [0.768, 9.774, 14.569], [0.851, 5.122, 13.954], [5.976, 6.152, 10.498], [1.189, 2.727, 10.544], [10.291, 7.312, 7.963], [7.688, 7.738, 7.438], [4.943, 3.433, 7.551], [5.396, 4.646, 14.351], [8.811, 6.591, 7.771], [9.366, 3.856, 6.498], [3.839, 0.305, 6.196], [9.134, 5.377, 12.461], [5.399, 0.698, 6.593], [2.538, 2.18, 11.3], [5.723, 7.448, 12.736], [5.857, 9.814, 14.016], [1.346, 1.668, 13.586], [6.76, 2.757, 11.632], [4.892, 6.802, 11.506], [5.242, 8.067, 8.65], [7.421, 3.93, 10.721], [3.383, 9.606, 19.163], [3.756, 8.474, 9.222], [8.5, 3.417, 5.108], [6.584, 8.789, 8.028], [4.146, 10.414, 15.936], [10.048, 7.121, 14.936], [1.533, 9.385, 7.047], [3.312, 3.668, 7.341], [7.314, 9.8, 9.077], [3.822, 0.866, 13.38], [0.505, 9.265, 9.44], [5.182, 1.82, 7.783], [8.609, 2.058, 14.102], [4.033, 5.617, 12.223], [2.78, 2.021, 12.922], [1.046, 8.33, 8.226], [0.328, 1.412, 10.112], [8.368, 9.627, 23.357], [4.87, 0.562, 24.885], [3.589, 7.71, 16.845], [8.96, 5.186, 17.737], [1.554, 6.819, 21.097], [4.845, 2.96, 18.837], [8.108, 9.755, 21.155], [4.484, 1.71, 20.753], [9.846, 10.491, 20.192], [10.116, 5.495, 23.076], [1.364, 4.376, 23.361], [3.118, 0.239, 23.073], [3.116, 5.486, 23.067], [3.2, 6.601, 19.272], [10.118, 0.244, 23.065], [3.211, 3.456, 13.512], [9.98, 3.243, 20.373], [6.618, 6.962, 24.458], [1.366, 0.561, 24.886], [3.042, 3.616, 19.461], [6.525, 1.275, 20.965], [1.363, 3.003, 24.836], [6.007, 8.527, 18.623], [8.546, 4.452, 21.328], [4.863, 3.004, 24.84], [7.862, 1.586, 17.552], [3.116, 2.96, 22.879], [8.019, 8.487, 13.463], [6.73, 5.121, 20.654], [8.365, 5.814, 24.892], [6.284, 0.872, 18.931], [0.767, 1.637, 20.034], [7.01, 5.447, 18.707], [1.537, 9.902, 20.986], [10.116, 8.218, 22.879], [6.617, 8.216, 22.875], [1.895, 8.23, 19.722], [10.118, 6.965, 24.464], [4.867, 5.813, 24.881], [1.469, 7.715, 17.597], [10.118, 2.968, 22.878], [5.348, 9.854, 21.205], [3.118, 6.959, 24.454], [3.117, 8.212, 22.871], [10.119, 1.711, 24.459], [6.619, 0.243, 23.068], [6.618, 1.709, 24.463], [2.776, 0.937, 20.101], [8.669, 1.658, 20.809], [8.368, 0.561, 24.885], [1.367, 9.626, 23.357], [3.118, 1.709, 24.464], [10.002, 6.598, 20.974], [1.161, 4.25, 21.291], [8.367, 8.256, 24.831], [2.911, 5.131, 20.691], [4.866, 8.254, 24.829], [8.369, 3.003, 24.833], [4.867, 4.371, 23.36], [6.618, 5.491, 23.07], [8.368, 4.378, 23.363], [8.293, 1.785, 15.638], [8.996, 3.122, 18.444], [4.795, 4.598, 21.29], [1.369, 8.255, 24.83], [4.868, 9.625, 23.357], [8.889, 7.246, 17.573], [4.871, 10.278, 17.8], [1.369, 5.814, 24.887], [10.333, 8.341, 19.892], [6.612, 2.964, 22.882], [5.463, 6.796, 20.418], [2.376, 7.481, 16.789], [6.052, 6.833, 16.55], [6.082, 4.63, 16.187], [6.826, 10.115, 16.731], [8.001, 4.739, 16.052], [9.363, 7.178, 13.087], [4.633, 4.789, 17.616], [1.268, 0.039, 17.571], [3.693, 1.383, 18.26], [0.21, 5.095, 16.661], [0.677, 7.518, 12.375], [6.495, 3.15, 20.044], [6.107, 2.757, 17.129], [1.712, 8.221, 13.863], [7.4, 8.286, 17.048], [6.614, 8.392, 20.743], [10.098, 5.285, 19.495], [9.643, 3.277, 13.949], [1.256, 2.069, 16.461], [5.021, 6.647, 18.362], [3.527, 8.79, 13.872], [8.018, 6.942, 20.903], [1.272, 1.057, 17.009], [1.968, 6.88, 15.543]]}, "structure_after_r2SCAN": {"cell_angstrom": [10.5, 10.5, 30.0], "elements": "O O Si O Si Si Si O O O O Si O O O O O O O Si O Si O Si O Si Si O O Si O Si O O O O O Si O O Si O Si Si O O Si O O O O Si Si O O O Si O Si O O O O O O O O Si O Si Si O Hf O O Hf O Hf O O Hf O Hf O O O O O Hf Hf O O Hf O O O O Hf O O Hf O O O O O O O Hf Hf O O O O Hf O Hf O Hf Hf O O Hf Hf Hf O O Hf O O Hf O Hf O O O O Hf O Hf O O O O C O Sn O O Sn O O O O O O O Sn Sn Sn O O O Sn O O C O", "tags": "011100011011011010010101011011011011110001000101111110110001100010011101221111111222212112211211212112111122122121222221122211212222211122112121111111111111111111111111", "positions_angstrom": [[1.367, 3.552, 9.139], [7.366, 2.489, 13.027], [6.801, 4.997, 9.672], [5.221, 3.257, 11.855], [2.68, 0.043, 7.344], [1.785, 3.06, 7.643], [7.221, 2.867, 6.028], [3.935, 7.948, 10.763], [9.021, 10.204, 10.888], [1.906, 1.447, 7.576], [6.736, 9.288, 11.535], [10.238, 4.314, 12.922], [5.672, 4.278, 8.731], [0.848, 10.254, 11.967], [0.296, 3.677, 11.549], [3.459, 10.0, 8.69], [8.794, 0.133, 18.138], [0.466, 3.497, 6.718], [2.461, 7.602, 8.67], [0.692, 5.885, 15.222], [6.526, 1.433, 5.627], [0.375, 0.47, 13.392], [8.234, 2.994, 7.38], [7.46, 10.35, 10.572], [9.153, 5.465, 6.65], [4.484, 4.268, 12.919], [4.058, 10.105, 14.134], [6.089, 9.77, 6.861], [6.819, 1.314, 10.76], [6.402, 8.709, 12.994], [8.081, 5.749, 8.968], [0.067, 10.372, 10.528], [9.318, 0.818, 13.378], [5.876, 3.805, 6.241], [0.712, 9.872, 14.52], [0.883, 5.136, 13.783], [5.997, 6.144, 10.492], [1.099, 2.73, 10.506], [10.291, 7.312, 7.963], [7.688, 7.738, 7.438], [4.943, 3.433, 7.551], [5.378, 4.708, 14.15], [8.811, 6.591, 7.771], [9.366, 3.856, 6.498], [3.839, 0.305, 6.196], [9.019, 5.34, 12.504], [5.399, 0.698, 6.593], [2.469, 2.236, 11.218], [5.612, 7.346, 12.74], [5.622, 9.775, 13.866], [1.298, 1.771, 13.535], [6.72, 2.719, 11.577], [4.84, 6.753, 11.454], [5.242, 8.067, 8.65], [7.42, 3.855, 10.645], [3.135, 9.592, 18.956], [3.756, 8.474, 9.222], [8.5, 3.417, 5.108], [6.584, 8.789, 8.028], [3.807, 10.449, 15.666], [10.34, 7.241, 14.756], [1.533, 9.385, 7.047], [3.312, 3.668, 7.341], [7.314, 9.8, 9.077], [3.71, 0.816, 13.107], [0.505, 9.265, 9.44], [5.182, 1.82, 7.783], [8.552, 2.102, 14.05], [3.934, 5.546, 12.039], [2.721, 2.046, 12.821], [1.046, 8.33, 8.226], [0.268, 1.408, 10.054], [8.093, 9.584, 23.01], [4.595, 0.52, 24.537], [3.532, 7.959, 16.702], [8.83, 5.219, 17.414], [1.293, 6.79, 20.788], [4.543, 2.941, 18.546], [7.857, 9.715, 20.833], [4.228, 1.714, 20.435], [9.593, 10.455, 19.89], [9.84, 5.452, 22.728], [1.088, 4.333, 23.014], [2.843, 0.196, 22.725], [2.841, 5.444, 22.719], [2.949, 6.601, 18.95], [9.843, 0.201, 22.717], [3.211, 3.434, 13.453], [9.739, 3.228, 20.059], [6.343, 6.92, 24.11], [1.091, 0.518, 24.538], [2.736, 3.608, 19.109], [6.25, 1.244, 20.653], [1.088, 2.96, 24.488], [5.825, 8.505, 18.341], [8.278, 4.413, 20.986], [4.588, 2.962, 24.492], [7.607, 1.624, 17.414], [2.84, 2.918, 22.532], [7.774, 8.308, 13.819], [6.495, 5.07, 20.278], [8.09, 5.772, 24.544], [5.99, 0.823, 18.636], [0.498, 1.607, 19.72], [6.893, 5.421, 18.35], [1.231, 9.879, 20.7], [9.841, 8.175, 22.531], [6.342, 8.173, 22.527], [1.644, 8.218, 19.443], [9.842, 6.922, 24.116], [4.592, 5.77, 24.533], [1.363, 7.783, 17.258], [9.843, 2.925, 22.53], [5.088, 9.811, 20.876], [2.843, 6.917, 24.107], [2.842, 8.169, 22.523], [9.843, 1.668, 24.112], [6.344, 0.201, 22.72], [6.343, 1.666, 24.115], [2.516, 0.912, 19.828], [8.395, 1.626, 20.434], [8.093, 0.518, 24.538], [1.092, 9.583, 23.009], [2.842, 1.667, 24.116], [9.746, 6.599, 20.677], [0.904, 4.218, 20.954], [8.091, 8.214, 24.483], [2.648, 5.113, 20.348], [4.591, 8.212, 24.481], [8.094, 2.96, 24.486], [4.591, 4.329, 23.013], [6.343, 5.448, 22.722], [8.092, 4.335, 23.015], [8.137, 1.732, 15.524], [8.803, 3.145, 18.141], [4.535, 4.543, 20.908], [1.094, 8.212, 24.482], [4.593, 9.583, 23.009], [8.716, 7.261, 17.092], [4.57, 10.212, 17.512], [1.094, 5.771, 24.539], [10.085, 8.312, 19.554], [6.337, 2.922, 22.534], [5.23, 6.747, 20.076], [2.346, 7.561, 16.544], [5.862, 6.82, 16.273], [5.978, 4.662, 16.023], [6.478, 10.09, 16.423], [7.888, 4.73, 15.727], [9.151, 7.137, 13.14], [4.443, 4.812, 17.376], [0.987, -0.079, 17.486], [3.418, 1.343, 17.976], [0.166, 5.114, 16.456], [0.273, 7.69, 12.162], [6.267, 3.112, 19.666], [5.879, 2.773, 16.865], [1.43, 8.282, 13.64], [7.191, 8.32, 16.725], [6.364, 8.36, 20.416], [9.871, 5.292, 19.197], [9.635, 3.291, 13.974], [0.624, 1.884, 16.306], [4.783, 6.677, 18.064], [3.28, 8.751, 13.606], [7.761, 6.914, 20.567], [0.806, 0.906, 16.886], [2.152, 6.784, 15.402]]}, "run_times": ["melt and quench of 2 cells with the learned potential PET-MAD, 64 runs (168 atoms): 2,251 to 5,944 s each on 4 vCPUs (AMD EPYC, Intel Xeon).", "r²SCAN relaxation, 119 runs (168 atoms): 182 to 920 s each on 16 vCPUs (AMD EPYC, Intel Xeon).", "HSE06 single point, 4 runs (168 atoms): 528 to 928 s each on 16 vCPUs (AMD EPYC, Intel Xeon)."]}